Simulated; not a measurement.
{"formula": "Zr3V2Ga6", "space_group": "Pmmn", "property": "relaxed structure and formation energy", "method": {"name": "r²SCAN", "program": "dft", "known_error": "On magnetic metals in our tests, it missed measured formation enthalpies by 0.08 eV per atom and volumes by 2% on average. Its competing phases and elements may have used any of our builds. Put on one zero, their energies agreed within 0.13 meV per atom in nine of ten, but about one magnetic run in fifty ended in another state."}, "notes": ["A learned potential took the relaxation's first steps, and DFT finished it. No distortion of lower symmetry was looked for, except any that an order of spins or orbitals brings, so the crystal may be unstable against one.", "The hull is built from a list of measured and predicted phases of these elements, in the same method. Most of those were relaxed by a learned potential and then loosely by DFT, which in a few left the potential's cell as it was.", "In our tests the cohesive energies of 22 transition metals missed by 0.4 eV per atom on average, and a compound carries its elements' errors in proportion.", "The states at the Fermi level are averaged over about 0.1 eV.", "A label such as Zr1 counts that element's sites, in the structure's order.", "The formation energy is relative to ω-Zr (lower in r²SCAN than its usual form), bcc V and α-Ga.", "Our list of phases has no other structure of this formula, so none was compared."], "caution": "Some of these results are doubtful; see the notes after them.", "values": {"formation_energy_eV_per_atom": -0.566, "energy_above_hull_meV_per_atom": 15, "cohesive_energy_eV_per_atom": 4.52, "band_gap_eV": 0.0, "states_at_fermi_level_per_eV_per_atom": 0.4, "unenhanced_sommerfeld_coefficient_mJ_per_K2_per_mol_of_atoms": 0.93, "density_g_per_cm3": 7.0, "volume_Å3_per_atom": 17.13, "magnetic_order": "antiferromagnetic", "kind_of_order_is_decided_in_this_method": true, "net_moment_μB_per_formula_unit": 0.0, "dimensions_of_bonding": 3, "is_polar": false, "nearest_neighbours_Å": {"V–Ga": 2.58, "Ga–Ga": 2.61, "Zr–Ga": 2.78}, "neighbours": {"Zr1": "7 Ga at 2.78 to 2.98 Å, 4 V at 3.14 Å and 4 Zr at 3.50 Å", "Zr2": "9 Ga at 2.85 to 3.02 Å, 2 V at 3.08 Å and 4 Zr (2 at 3.50 and 2 at 3.60 Å)", "V": "6 Ga (2 at 2.58, 2 at 2.66 and 2 at 2.80 Å), 2 V at 2.72 Å and 4 Zr (2 at 3.08 and 2 at 3.14 Å) [distorted icosahedron]", "Ga1": "3 Zr (1 at 2.79 and 2 at 3.02 Å), 4 V at 2.80 Å and 4 Ga (2 at 2.83 and 2 at 3.15 Å)", "Ga2": "4 V at 2.66 Å, 4 Zr (2 at 2.94 and 2 at 2.98 Å) and 4 Ga (2 at 3.15 and 2 at 3.17 Å) [distorted icosahedron]", "Ga3": "2 V at 2.58 Å, 3 Ga (2 at 2.61 and 1 at 3.17 Å) and 4 Zr (1 at 2.78, 2 at 2.91 and 1 at 2.93 Å)", "Ga4": "5 Ga (2 at 2.61, 1 at 2.62 and 2 at 2.83 Å) and 5 Zr (1 at 2.82, 2 at 2.85 and 2 at 2.91 Å)"}, "lowest_mixture_of_other_formulas": [{"formula": "ZrV2Ga4", "space_group": "I4/mmm", "share_of_atoms": 0.636, "formation_energy_eV_per_atom": -0.498, "structure_is_from": "the Materials Project"}, {"formula": "ZrGa", "space_group": "I4_1/amd", "share_of_atoms": 0.364, "formation_energy_eV_per_atom": -0.724, "structure_is_from": "the Materials Project"}], "energy_above_that_mixture_meV_per_atom": 15}, "structure": {"origin_choice": 2, "cell": {"a": 5.448, "b": 8.868, "c": 7.799}, "sites": [["Zr", "2a", 0.25, 0.25, 0.2262], ["Zr", "4e", 0.25, 0.529, 0.6468], ["V", "4c", 0, 0, 0], ["Ga", "2a", 0.25, 0.25, 0.8688], ["Ga", "2b", 0.25, 0.75, 0.9281], ["Ga", "4e", 0.25, 0.5605, 0.273], ["Ga", "4f", 0.0097, 0.25, 0.5468]], "relaxed_in": "r²SCAN", "before_relaxation": {"source": "a guess, made by putting other elements into another crystal's structure, and relaxing or resizing it with learned potentials", "space_group": "Pmmn", "origin_choice": 2, "cell": {"a": 5.397, "b": 8.828, "c": 7.757}, "sites": [["Zr", "2a", 0.25, 0.25, 0.2172], ["Zr", "4e", 0.25, 0.5279, 0.6526], ["V", "4c", 0, 0, 0], ["Ga", "2a", 0.25, 0.25, 0.8654], ["Ga", "2b", 0.25, 0.75, 0.9367], ["Ga", "4e", 0.25, 0.5625, 0.2708], ["Ga", "4f", 0.0091, 0.25, 0.5418]]}}, "notes_on_the_results": {"notes": ["The relaxed crystal is itself among the listed phases, one built by analogy with a form of Zr₃Mn₂Ga₆.", "Only some starts reach its moments, and DFT often gives such a metal moments that the real one lacks, so this one's may not be real."]}, "run_times": {"relaxation_and_ground_state": ["The learned potential PET-OMat, first guess at the structure, which DFT may not use (22 atoms): 11 s on 4 vCPUs (AMD EPYC).", "r²SCAN single point, 2 runs (22 atoms, 24 k-points, spin-polarised): 36 to 69 s each on 4 vCPUs (Intel Xeon).", "r²SCAN single point, 37 runs: from 7 s (22 atoms, 144 k-points, light settings) to 3.1 min (44 atoms, 72 k-points, spin-polarised, light settings) on 16 vCPUs, summing to 33 min.", "r²SCAN relaxation, 6 runs (spin-polarised): from 36 s (22 atoms, 120 k-points, 6 steps) to 2.2 min (44 atoms, 75 k-points, 6 steps) on 16 vCPUs, summing to 7.3 min.", "r²SCAN single point with band energies (22 atoms, 240 k-points, bands at 201 k-points, spin-polarised): 2.5 min on 16 vCPUs (Intel Xeon).", "Together these used 11 vCPU-hours."]}}